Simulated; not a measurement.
{"formula": "LaAu3Ga4", "space_group": "P4/mmm", "property": "relaxed structure and formation energy", "method": {"name": "r²SCAN", "program": "our DFT code", "known_error": "On alloys and other crystals with few anions or none in our tests, it missed measured formation enthalpies by 0.05 eV per atom and volumes by 1.5% on average. Its competing phases and elements may have used any of our builds. Put on one zero, their energies agreed within 0.13 meV per atom in nine of ten, but about one magnetic run in fifty ended in another state."}, "notes": ["The values with spin–orbit coupling rest on a further run, with no atom moved. All the others leave it out. In our tests on six compounds, our DFT code and VASP differed by 0.01 eV per atom on average in the coupling's effect on the formation energy.", "The hull is built from a list of measured and predicted phases of these elements, in the same method. Most of those were relaxed by a learned potential and then loosely by DFT, which in a few left the potential's cell as it was.", "In our tests the cohesive energies of 22 transition metals missed by 0.4 eV per atom on average, and a compound carries its elements' errors in proportion.", "The states at the Fermi level are averaged over about 0.1 eV.", "A label such as Au1 counts that element's sites, in the structure's order.", "The formation energy is relative to double hcp La, fcc Au and α-Ga.", "Our list of phases has no other structure of this formula, so none was compared."], "structure": {"cell": {"a": 4.363, "c": 8.501}, "sites": [["La", "1a", 0, 0, 0], ["Au", "1b", 0, 0, 0.5], ["Au", "2h", 0.5, 0.5, 0.1601], ["Ga", "4i", 0, 0.5, 0.3265]], "relaxed_in": "r²SCAN", "before_relaxation": {"source": "a calculated one from the Alexandria database", "space_group": "P4/mmm", "cell": {"a": 4.364, "c": 8.801}, "sites": [["La", "1a", 0, 0, 0], ["Au", "1b", 0, 0, 0.5], ["Au", "2h", 0.5, 0.5, 0.1554], ["Ga", "4i", 0, 0.5, 0.3254]]}}, "values": {"formation_energy_eV_per_atom": -0.543, "energy_above_hull_meV_per_atom": 18, "cohesive_energy_eV_per_atom": 3.74, "band_gap_eV": 0.0, "states_at_fermi_level_per_eV_per_atom": 0.43, "unenhanced_sommerfeld_coefficient_mJ_per_K2_per_mol_of_atoms": 1.02, "density_g_per_cm3": 10.35, "volume_Å3_per_atom": 20.23, "magnetic_order": "none", "formation_energy_with_spin_orbit_eV_per_atom": -0.573, "band_gap_with_spin_orbit_eV": 0.0, "states_at_fermi_level_with_spin_orbit_per_eV_per_atom": 0.43, "dimensions_of_bonding": 3, "is_polar": false, "nearest_neighbours_Å": {"Au–Ga": 2.6, "La–Au": 3.37}, "neighbours": {"La": "8 Au at 3.37 Å and 8 Ga at 3.53 Å", "Au1": "8 Ga at 2.63 Å [cube]", "Au2": "4 Ga at 2.60 Å, 1 Au at 2.72 Å and 4 La at 3.37 Å", "Ga": "4 Au (2 at 2.60 and 2 at 2.63 Å), 5 Ga (1 at 2.95 and 4 at 3.08 Å) and 2 La at 3.53 Å"}, "lowest_mixture_of_other_formulas": [{"formula": "LaAu3Ga3", "space_group": "Pmmn", "share_of_atoms": 0.525, "formation_energy_eV_per_atom": -0.613, "structure_is_by_analogy": true}, {"formula": "La2Au3Ga5", "space_group": "Ibam", "share_of_atoms": 0.25, "formation_energy_eV_per_atom": -0.757, "structure_is_from": "Alexandria"}, {"formula": "AuGa2", "space_group": "Fm-3m", "share_of_atoms": 0.225, "formation_energy_eV_per_atom": -0.225, "structure_is_from": "the Materials Project"}], "energy_above_that_mixture_meV_per_atom": 18}, "notes_on_the_results": {"notes": ["DFT reaches this structure both by itself and after a learned potential has taken the relaxation's first steps. No distortion of lower symmetry was looked for, except any that an order of spins or orbitals brings, so the crystal may be unstable against one.", "No lower state came from starting with parallel spins."]}, "run_times": {"relaxation_and_ground_state": ["The learned potential PET-MAD, first guess at the structure, which DFT may not use (8 atoms): 12 s on 4 vCPUs (Intel Xeon).", "Our DFT code, r²SCAN single point, 6 runs (8 atoms): from 7 s (192 k-points, light settings) to 14 s (192 k-points, spin-polarised, light settings) on 4 vCPUs (AMD EPYC), summing to 66 s.", "Our DFT code, r²SCAN relaxation, 2 runs (8 atoms): 14 s (100 k-points, 5 steps) and 17 s (216 k-points, 7 steps) on 4 vCPUs (AMD EPYC).", "Our DFT code, r²SCAN relaxation (8 atoms, 512 k-points, 4 steps): 11 s on 16 vCPUs (AMD EPYC).", "Our DFT code, r²SCAN single point with band energies (8 atoms, 294 k-points, bands at 144 k-points): 25 s on 4 vCPUs (AMD EPYC).", "Our DFT code, r²SCAN single point with density of states (8 atoms, 128 k-points, 1,024-point k-mesh for the density of states): 23 s on 4 vCPUs (AMD EPYC).", "Our DFT code, r²SCAN+SOC single point with density of states (8 atoms, 128 k-points, 1,024-point k-mesh for the density of states): 18 s on 16 vCPUs (AMD EPYC).", "Together these used 18 vCPU-minutes."]}}